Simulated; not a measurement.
{"formula": "NaLaCu2F8", "space_group": "I422", "property": "Bader charges", "method": {"name": "r²SCAN+U (U = 3 eV on Cu), with Bader's analysis of the density", "program": "our DFT code", "known_error": "In our tests on over 100 crystals, our DFT code's and VASP's mean charges of an element differed by 0.01 e in the median, and by about 0.3 e at most, in perchlorates, where our DFT code's match a calculation with all the electrons."}, "notes": ["A Bader charge is not an oxidation state: in a salt it's usually smaller, and in an alloy it also counts how the atoms share the space.", "Our own script averages the atoms' charges, and gives any maximum of the density on a bond between two like atoms of a non-metal or metalloid to those atoms.", "The remaining notes are on the crystal's structure and ground state.", "In our tests on five chlorides and bromides, the gap in r²SCAN with a U was up to 1.5 eV too narrow. We have tested no fluoride, whose gap may be several eV too narrow.", "r²SCAN+U can choose the wrong magnetic order, or give one to a crystal that really has none."], "structure": {"cell": {"a": 5.492, "c": 10.569}, "sites": [["Na", "2a", 0, 0, 0], ["La", "2b", 0, 0, 0.5], ["Cu", "4d", 0, 0.5, 0.25], ["F", "16k", 0.175, 0.3235, 0.6255]], "relaxed_in": "r²SCAN+U (U = 3 eV on Cu)", "starting_structure": "a guess, made by putting other elements into another crystal's structure, and relaxing or resizing it with learned potentials"}, "values": {"mean_charges_e": {"Na": 0.92, "La": 2.39, "Cu": 1.41, "F": -0.77}, "mean_basin_volumes_Å3": {"Na": 8.2, "La": 17.4, "Cu": 10.4, "F": 14.1}}, "ground_state": {"method": "r²SCAN+U", "program": "our DFT code", "energy_above_hull_meV_per_atom": 17, "magnetic_order": "antiferromagnetic"}, "run_times": {"this_property": ["Our DFT code, r²SCAN+U single point with Bader charges (24 atoms, 128 k-points, spin-polarised): 57 s on 16 vCPUs (Intel Xeon)."]}}